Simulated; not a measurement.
{"formula": "Sc3PdC4", "space_group": "Immm", "property": "Bader charges", "method": {"name": "r²SCAN, with Bader's analysis of the density", "program": "our DFT code", "known_error": "In our tests on over 100 crystals, our DFT code's and VASP's mean charges of an element differed by 0.01 e in the median, and by about 0.3 e at most, in perchlorates, where our DFT code's match a calculation with all the electrons."}, "notes": ["A Bader charge is not an oxidation state: in a salt it's usually smaller, and in an alloy it also counts how the atoms share the space.", "Our own script averages the atoms' charges, and gives any maximum of the density on a bond between two like atoms of a non-metal or metalloid to those atoms.", "Electrons between the atoms, as in an electride, count as an atom's unless the density has a maximum there."], "values": {"mean_charges_e": {"Sc": 1.68, "Pd": -0.24, "C": -1.2}, "mean_basin_volumes_Å3": {"Sc": 9.7, "Pd": 16.1, "C": 12.2}}, "structure": {"cell": {"a": 3.43, "b": 4.505, "c": 12.177}, "sites": [["Sc", "2a", 0, 0, 0], ["Sc", "4j", 0.5, 0, 0.3107], ["Pd", "2c", 0.5, 0.5, 0], ["C", "8l", 0, 0.3397, 0.3707]], "relaxed_in": "r²SCAN", "starting_structure": "a calculated one from the Alexandria database"}, "ground_state": {"method": "r²SCAN", "program": "our DFT code", "energy_above_hull_meV_per_atom": 75, "magnetic_order": "none"}, "run_times": {"this_property": ["Our DFT code, r²SCAN single point with Bader charges (8 atoms, 960 k-points): 27 s on 4 vCPUs (AMD EPYC)."]}}